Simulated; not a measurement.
{"formula": "TlSnVI6", "space_group": "P312", "property": "magnetic ground state among collinear orders", "method": {"name": "r²SCAN+U+rVV10 (U = 1 eV on V)", "program": "dft", "known_error": "On oxides and halides with a U in our tests, it told rightly whether a magnet has a net moment or is an antiferromagnet in 158 of 184, missed measured ordered moments by 0.3 μB on average, and gave an order to 10 of 11 that really have none. Its competing phases and elements may have used any of our builds. Put on one zero, their energies agreed within 0.13 meV per atom in nine of ten, but about one magnetic run in fifty ended in another state."}, "notes": ["The moments are spins alone, and a site's is that within a sphere whose radius is about 0.4 of its atom's shortest bond.", "The values with spin–orbit coupling rest on a further run, with no atom moved and the spins started along c. All the others leave it out.", "In our tests on five chlorides and bromides, the gap in r²SCAN with a U was up to 1.5 eV too narrow."], "caution": "Some of these results are doubtful; see the notes after them.", "values": {"magnetic_order": "antiferromagnetic", "kind_of_order_is_decided_in_this_method": true, "net_moment_μB_per_formula_unit": 0.0, "site_moments_μB": {"Sn": [0.15, -0.15], "V": [2.55, -2.55], "I": [0.07, -0.07]}, "with_spin_orbit": {"sizes_of_spin_moments_μB": {"V": 2.56}}, "without_it_on_the_same_k_points": {"sizes_of_spin_moments_μB": {"V": 2.56}}, "list_of_orders": [{"order": "the ground state's order (spins opposed in all of the V–V pairs at 7.33 Å and none at 7.55 Å)", "energy_meV_per_magnetic_atom": -3.9}, {"order": "spins opposed in half of the V–V pairs at 7.33 Å and none at 7.55 Å", "energy_meV_per_magnetic_atom": -2.2}, {"order": "parallel spins", "energy_meV_per_magnetic_atom": 0}, {"order": "spins opposed in all of the V–V pairs at 7.33 Å and 1/3 at 7.55 Å", "energy_meV_per_magnetic_atom": 32}]}, "structure": {"cell": {"a": 7.551, "c": 7.332}, "sites": [["Tl", "1a", 0, 0, 0], ["Sn", "1d", "1/3", "2/3", 0.5], ["V", "1f", "2/3", "1/3", 0.5], ["I", "6l", 0.3743, 0.0186, 0.728]], "relaxed_in": "r²SCAN+U+rVV10 (U = 1 eV on V)", "starting_structure": "a calculated one from the Alexandria database"}, "ground_state": {"method": "r²SCAN+U+rVV10", "program": "dft", "energy_above_hull_meV_per_atom": 50}, "notes_on_the_results": {"notes": ["By their coarse meshes of k-points, the list's energies can be several meV off.", "Spins are opposed in all of the V–V pairs at 7.33 Å and in none at 7.55 Å. The spins form alternating (001) layers, 7.3 Å apart. With its spins parallel, the net moment is 2.00 μB per formula unit, which counts the spin outside the spheres too.", "This is the lowest state found from seven collinear starts. The list's distances and energies, per V, are from rougher runs with fewer k-points, on the structure relaxed from parallel spins. With the full k-points, and relaxed only where that promised a gain, this state lies 3.9 meV per V below parallel spins. Relaxing this order promised next to no gain, so its structure is the one to which the parallel start relaxed. The list leaves out further states, from +63 up. In the list, the state at 0 is a metal.", "The electrons with a U may settle in several states, and this is the lowest that a search found in this cell.", "The ground state's band edges weren't searched for again with spin–orbit coupling, so its gap with that may be too wide."]}}